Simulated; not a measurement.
{"formula": "Na2Nb4O7(SeO3)4", "space_group": "P-1", "property": "elastic stiffness", "method": {"name": "r²SCAN, from the stresses under strains of about 1% with the atoms relaxed, at 0 K", "program": "dft", "known_error": "In our tests of r²SCAN on semiconductors and insulators without moments, the bulk modulus was typically 6% from the measured one (167 crystals), and the shear modulus 4%, mostly too high (57)."}, "notes": ["The constants are the independent ones, in Voigt's notation, with x along a and y in the plane of a and b.", "The first three moduli are a polycrystal's, as Hill's means of Reuss's and Voigt's bounds, and they give the sound speeds and the Debye temperature. The hydrostatic bulk modulus is a single crystal's, in the limit of zero pressure. The minimum conductivity is Cahill's estimate of what vibrations alone would carry in the same solid fully disordered, at high temperature, and isn't the crystal's.", "An elastically stable crystal can still have unstable vibrations.", "The remaining notes are on the crystal's structure and ground state.", "The gap in r²SCAN is typically 20 to 30% too narrow, by our tests."], "structure": {"cell": {"a": 3.944, "b": 10.198, "c": 10.942, "alpha": 106.09, "beta": 90.04, "gamma": 97.76}, "sites": [["Na", "2i", 0.2726, 0.4367, 0.3612], ["Nb", "2i", 0.0688, 0.054, 0.1816], ["Nb", "2i", 0.1613, 0.3137, 0.7956], ["Se", "2i", 0.157, 0.6758, 0.9159], ["Se", "2i", 0.216, 0.7821, 0.5141], ["O", "1a", 0, 0, 0], ["O", "2i", 0.042, 0.1282, 0.7997], ["O", "2i", 0.0646, 0.1501, 0.3738], ["O", "2i", 0.1042, 0.262, 0.1714], ["O", "2i", 0.101, 0.276, 0.6095], ["O", "2i", 0.1442, 0.3781, 0.9882], ["O", "2i", 0.189, 0.5256, 0.8029], ["O", "2i", 0.259, 0.6336, 0.542], ["O", "2i", 0.3781, 0.6746, 0.206], ["O", "2i", 0.4683, 0.9276, 0.8072]], "relaxed_in": "r²SCAN", "starting_structure": "a calculated one from the Materials Project"}, "values": {"bulk_modulus_GPa": 60.9, "shear_modulus_GPa": 36.6, "young_modulus_GPa": 91.6, "poisson_ratio": 0.25, "elastically_stable": true, "elastic_constants_GPa": {"C11": 125, "C12": 37.3, "C13": 32.9, "C22": 134, "C23": 24.3, "C33": 149, "C44": 28.4, "C55": 32.7, "C66": 35.7, "C14": 4.1, "C15": 1.9, "C16": -10.9, "C24": 2.6, "C25": 0.0, "C26": -26.3, "C34": 22.9, "C35": -1.1, "C36": -11.5, "C45": -7.8, "C46": -2.0, "C56": 3.8}, "density_g_per_cm3": 4.11, "hydrostatic_bulk_modulus_GPa": 55.3, "bulk_modulus_bounds_GPa": [55.3, 66.4], "shear_modulus_bounds_GPa": [33.0, 40.3], "universal_anisotropy_index": 1.3, "bulk_over_shear_modulus": 1.66, "young_moduli_along_x_y_z_GPa": [110, 107, 121], "linear_compressibilities_along_x_y_z_per_TPa": [5.4, 6.63, 6.04], "longitudinal_sound_speed_km_per_s": 5.16, "transverse_sound_speed_km_per_s": 2.98, "mean_sound_speed_km_per_s": 3.31, "debye_temperature_K": 405, "minimum_lattice_thermal_conductivity_W_per_m_K": 1.0}, "ground_state": {"method": "r²SCAN", "program": "dft", "energy_above_hull_meV_per_atom": 0, "magnetic_order": "none"}, "run_times": {"this_property": ["r²SCAN relaxation in a fixed cell for the elastic constants, 13 runs (29 atoms, 48 k-points): from 40 s (5 steps) to 2.2 min (8 steps) on 16 vCPUs (Intel Xeon), summing to 16 min."]}}